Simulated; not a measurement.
{"formula": "Rb2GeF6", "space_group": "Fm-3m", "property": "refractive index and optical absorption", "method": {"name": "r²SCAN by independent particles, moved to HSE06's gap, without excitons, local fields, phonons or spin–orbit coupling", "program": "dft", "known_error": "In our tests on 54 crystals with direct gaps over 1.2 eV, it missed the refractive index measured below the gap by 3% on average, while Abbe numbers were about a quarter too high, and absorption near the edge was often only half the measured."}, "notes": ["The onsets rest on HSE06's gap, which is too narrow in such halides, and leave out excitons, which lower a real edge and so take back part of that error. In our tests on five, that gap lay from 1.5 eV under the measured edge of absorption to 0.3 above it.", "The remaining notes are on the crystal's structure and ground state.", "The gap of a halide in r²SCAN is typically 25 to 35% too narrow, by our tests."], "structure": {"cell": {"a": 8.508}, "sites": [["Rb", "8c", 0.25, 0.25, 0.25], ["Ge", "4a", 0, 0, 0], ["F", "24e", 0.2122, 0, 0]], "relaxed_in": "r²SCAN", "starting_structure": "a calculated one from the Materials Project"}, "values": {"refractive_index_at_long_wavelengths": 1.41, "electronic_permittivity": 1.98, "refractive_index_at_589_nm": 1.41, "abbe_number": 110, "onset_of_direct_absorption_at_1_per_μm_eV": 9.27, "onset_above_band_gap_eV": 0.5, "onset_of_direct_absorption_at_10_per_μm_eV": 9.57, "direct_absorption_at_589_nm_per_μm": 0, "efficiency_of_an_ideal_solar_cell_0.5_μm_thick_by_direct_absorption_percent": 0.0}, "measured": ["Measured on Rb2GeF6 (phase not stated): refractive index 1.3898 (at 589 nm, least principal value).", "Measured on Rb2GeF6 (phase not stated): refractive index 1.3961 (at 589 nm, middle principal value)."], "ground_state": {"method": "r²SCAN", "program": "dft", "energy_above_hull_meV_per_atom": 0, "magnetic_order": "none"}, "notes_on_the_results": {"notes": ["Every transition is moved up by 1.42 eV, which makes the least direct gap 8.76 eV, as in HSE06. That is also its band gap.", "The transition across r²SCAN's least direct gap, at Γ, is forbidden or nearly so: its Kane energy 2|p|²/m is under 0.01 eV. The first transition at that point whose mean Kane energy is 1 eV or more lies 0.51 eV higher.", "Direct absorption that is under 1 per μm, but can still matter in a thick piece, begins at the least direct gap of 8.76 eV.", "Up to 16 eV, the mean ε₂, smoothed by 0.1 eV, has peaks of 1.3 at 10.9 eV, 0.86 at 12.2 eV, 2.6 at 13.5 eV and 1.3 at 15.4 eV."]}, "run_times": {"this_property": ["HSE06 single point with band energies (9 atoms, 3×3×3 k-mesh, bands at 3 k-points): 8 s on 16 vCPUs (AMD EPYC).", "r²SCAN single point with independent-particle optics (9 atoms, 5×5×5 k-mesh, 74 bands, k·p interpolation between the k-points): 17 s on 4 vCPUs (AMD EPYC).", "r²SCAN single point with independent-particle optics (9 atoms, 5×5×5 k-mesh, 1 k-point for the optics, 24 empty bands): 6 s on 4 vCPUs (AMD EPYC).", "Together these used 3.7 vCPU-minutes."]}}